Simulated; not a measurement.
{"formula": "Th2Pd2In", "space_group": "P4/mbm", "property": "electric field gradients and quadrupole couplings", "method": {"name": "r²SCAN", "program": "our DFT code", "known_error": "In our tests on 74 crystals, 83 quadrupole couplings of various elements lay typically 10% from the measured ones, and within 25% four times in five, though small ones can be far off."}, "notes": ["The gradients are for atoms at rest. Vzz is the tensor's principal value of largest size. A coupling is the size of eQVzz/h, for the isotope's tabulated quadrupole moment Q (Stone, IAEA, INDC(NDS)-0833, 2021).", "Spin–orbit coupling is left out, which can move the gradients at and beside Th and In. In our tests it moved some heavy elements' by next to nothing, and Bi's in Bi₂Se₃ by over half.", "The gradient at Pd is what is left of large parts that cancel. In our repeats of gradients over 0.3 × 10²¹ V/m² that passed our other checks, our DFT code's and VASP's sizes differed by over a quarter at 3 of 36 sites of Pd and 12 of 55 of Pt.", "We haven't compared a gradient at Th with measurement, so the known error doesn't cover it."], "caution": "Some of these results are doubtful; see the notes after them.", "values": {"sites": {"Th": {"Vzz_1e21_V_per_m2": 3.27, "asymmetry": 0.49, "isotope": "229Th", "quadrupole_coupling_size_MHz": 246, "highest_NQR_line_MHz": 70.6}, "Pd": {"Vzz_1e21_V_per_m2": 12.4, "asymmetry": 0.33, "isotope": "105Pd", "quadrupole_coupling_size_MHz": 197, "highest_NQR_line_MHz": 57.9}, "In": {"Vzz_1e21_V_per_m2": 7.07, "asymmetry": 0.0, "Vzz_axis": "along c", "isotope": "115In", "quadrupole_coupling_size_MHz": 132, "highest_NQR_line_MHz": 22.0}}}, "structure": {"cell": {"a": 7.891, "c": 3.861}, "sites": [["Th", "4g", 0.1759, 0.6759, 0], ["Pd", "4h", 0.3719, 0.8719, 0.5], ["In", "2b", 0, 0, 0.5]], "relaxed_in": "r²SCAN", "starting_structure": "a calculated one from the Open Quantum Materials Database"}, "ground_state": {"method": "r²SCAN", "program": "our DFT code", "energy_above_hull_meV_per_atom": 0, "magnetic_order": "none"}, "notes_on_the_results": {"notes": ["By Löwdin's projections, In's p orbital along the axis of Vzz holds 0.70 electrons, and the two across it 0.82 each on average. These counts move charge from anions to cations, so they compare only between sites with like neighbours, and to about 0.03 electron. In our tests an imbalance of under 0.2 electron followed the gradient poorly.", "At Th and Pd, a coarser mesh of k-points may change the gradient by up to a quarter, or by 0.04 × 10²¹ V/m² where it is small."]}, "run_times": {"this_property": ["Our DFT code, r²SCAN single point with electric field gradients, 2 runs (10 atoms): 14 s (792 k-points) and 25 s (1,664 k-points) on 16 vCPUs (AMD EPYC).", "Our DFT code, r²SCAN single point (10 atoms, 400 k-points): 39 s on 4 vCPUs (AMD EPYC).", "Together these used 13 vCPU-minutes."]}}